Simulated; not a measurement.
{"formula": "PtS", "space_group": "P4_2/mmc", "property": "dielectric response", "method": {"name": "r²SCAN perturbation theory, at 0 K", "program": "dft", "known_error": "In our tests against measurements, in r²SCAN, electronic permittivities over 5, in transition metals' compounds, were typically 16% too high (12 crystals), and static ones under 20 in those compounds were 13% off (10, mostly measured at room temperature)."}, "notes": ["In our tests on crystals that have gaps under 1.5 eV and no Pb or Bi, the electronic permittivity was up to 40% off.", "The indices and the reflectance, at normal incidence, hold well below the gap and above the vibrations, and the polarisability is by Clausius and Mossotti's relation. A single permittivity is a mean over directions, and the single index and the reflectance follow from the mean electronic permittivity. The principal indices are listed lowest first, and the birefringence is their spread.", "Tensors have x along a and y in the plane of a and b, and a Born tensor is that of the atom at its site's listed position, with a row for each direction of the field.", "The listed frequencies are harmonic, at Γ and transverse, with each degenerate set given once. Stability away from Γ wasn't calculated.", "The values leave out spin–orbit coupling."], "caution": "The crystal's structure or ground state is in some doubt; see the notes after the results.", "structure": {"cell": {"a": 3.495, "c": 6.112}, "sites": [["Pt", "2c", 0, 0.5, 0], ["S", "2e", 0, 0, 0.25]], "relaxed_in": "r²SCAN", "starting_structure": "a measured one from the Crystallography Open Database"}, "values": {"static_permittivity": 13.7, "electronic_permittivity": 12.8, "ionic_permittivity": 0.86, "refractive_index": 3.58, "principal_refractive_indices": [3.323, 3.323, 4.049], "birefringence": 0.726, "reflectance_below_the_gap": 0.318, "electronic_polarisability_Å3_per_formula_unit": 7.11, "static_permittivity_tensor": [[12.3, 0, 0], [0, 12.3, 0], [0, 0, 16.5]], "electronic_permittivity_tensor": [[11.0, 0, 0], [0, 11.0, 0], [0, 0, 16.4]], "born_charges_e": [{"site": "Pt", "mean": -0.56, "tensor": [[-1.8, 0, 0], [0, 0.68, 0], [0, 0, -0.56]]}, {"site": "S", "mean": 0.56}], "infrared_active_frequencies_cm-1": [109, 401, 404], "permittivity_that_each_adds": [0.78, 0.03, 0.05], "other_optical_frequencies_cm-1": [164, 318, 474], "highest_polar_longitudinal_frequency_cm-1": 406}, "ground_state": {"method": "r²SCAN", "program": "dft", "energy_above_hull_meV_per_atom": 0, "magnetic_order": "none"}, "notes_on_the_results": {"notes": ["Of the 0.86 that the ions add to the mean permittivity, 0.78 comes from the vibration at 109 cm⁻¹ (kinetic energy 98% Pt). The polar vibrations' mean frequency, weighted by what each adds and taken over inverse squares, is 114 cm⁻¹.", "The lowest optical vibration's kinetic energy is 98% Pt, and the highest one's 100% S.", "The structure's symmetry forbids piezoelectricity.", "The remaining notes are on the crystal's structure and ground state.", "Learned potentials relaxed some other structures of this formula and put them higher, and DFT didn't calculate them, so one may still be lower.", "At its size, the gap in r²SCAN is typically 20 to 40% too narrow, by our tests, and can be under half the real one."]}, "run_times": {"this_property": ["r²SCAN DFPT Γ-point phonons, permittivity and Born charges with their ground state (4 atoms, 486 k-points, 800-point k-mesh for the field's response in a reduced basis): 63 s on 16 vCPUs (AMD EPYC)."]}}